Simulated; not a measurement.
{"formula": "NiTe2", "space_group": "P-3m1", "property": "sound speeds, the Debye temperature, and rough estimates of the thermal conductivity", "method": {"name": "Christoffel's equation for sound, starting from the crystal as relaxed in BLYP", "program": "dft", "in_general": "The elastic constants, from strained cells in the ground state's own method, give the speeds and the Debye temperature. Cahill's model gives the conductivity of a glass, and Slack's formula a rough one for the crystal, with no scattering calculated and the anharmonicity guessed from Poisson's ratio. In our test on 51 measured crystals, with r²SCAN's elastic constants, Slack's was typically off by a factor of 2.6, either way. The ground state's own program gives the stresses. Our own scripts fit the elastic constants to them, and apply the published formulas."}, "caution": "Some of these results are doubtful; see the notes after them.", "values": {"longitudinal_sound_speed_of_a_polycrystal_in_km/s": null, "shear_sound_speed_of_a_polycrystal_in_km/s": null, "Debye_mean_of_the_sound_speeds_in_km/s": null, "highest_sound_speed_in_any_direction_in_km/s": null, "lowest_sound_speed_in_any_direction_in_km/s": null, "acoustic_impedance_of_a_polycrystal_in_MRayl": null, "Debye_temperature_from_the_elastic_constants_in_K": null, "least_lattice_thermal_conductivity_at_300_K_by_Cahill's_model_in_W/(m_K)": null, "lattice_thermal_conductivity_at_300_K_by_Slack's_formula_in_W/(m_K)": null}, "structure": {"cell": {"a": 3.962, "c": 5.931}, "sites": [["Ni", "1a", 0, 0, 0], ["Te", "2d", "1/3", "2/3", 0.2247]], "relaxed_in": "BLYP", "starting_structure": "a measured one from the Crystallography Open Database"}, "notes_on_the_results": {"notes": ["Sound, from the elastic constants by the DFT code's BLYP: there are no speeds to give.", "Elastic constants in GPa (atoms relaxed under strains of about 2%, x along a and y in the plane of a and b): C₁₁ = 86.4, C₁₂ = 30.6, C₁₃ = 11.3, C₃₃ = 11.6, C₄₄ = 0.4, C₁₄ = −0.8.", "Hill's mean would give a bulk modulus of 22.0 GPa and a shear modulus of 7.7 GPa. Those may be far off, and don't count as results, since the strain ε₄ costs too little to tell whether the crystal is mechanically stable."]}, "run_times": {"this_calculation": ["BLYP relaxation in a fixed cell for the elastic constants, 4 runs (3 atoms, 4,693 k-points): from 28 s (4 steps) to 54 s (5 steps) on 16 vCPUs (AMD EPYC), summing to 2.8 min."]}}